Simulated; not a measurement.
{"formula": "La4PdSn", "space_group": "P2_1/m", "property": "orbital make-up of the electronic states", "method": {"name": "r²SCAN, with Löwdin's projections of the states", "program": "our DFT code", "known_error": "In our tests on 61 crystals, our DFT code and VASP agreed within 0.05 eV on a centre and 1 point on a share nine times in ten, but another choice of orbitals often changes a share by 10 to 60% of itself, and typically moves a centre by 0.1 eV, or by 0.3 for an early metal's d and 0.7 for a metal's p."}, "notes": ["Our DFT code projects the states on free atoms' orbitals, made orthogonal by Löwdin's method, and our own script averages over energy, so counts and shares are approximate.", "A shell's centre is the mean energy of the middle 80% of its filled states, over all its element's atoms, and its marks are the means around their 10% and 90% points. Its count includes its share of the bonds, so a formally empty shell has one too.", "Energies are from the Fermi level, and states are counted down to −12 eV, or −17 for La 5d, Sn 5s and Sn 5p. A shell may have gaps between its marks, so its centre is a mean and needn't be a level. Weight in a distant band can pull a mark far out, and the centre too.", "Densities of states are of both spins, and are converged to about 5%, except beside narrow peaks and in dips. Those at the Fermi level are averaged over about 0.1 eV, so beside a steep edge they take in its tail.", "The rest of the states lies in shells that aren't named, such as most elements' outer s, or in no orbital, as between the atoms. Most metals' empty p shells aren't projected on, so their neighbours' counts and shares take in part of that weight.", "The d shell of La is wide enough to take in part of the neighbours' states, so its weight in the filled states and at the Fermi level can be too high.", "The f shell of La is empty in the free atom, so its count is mixed in from other states, and its weight in the filled states and at the Fermi level depends much on the projection.", "These states are calculated without spin–orbit coupling, which would split Sn 5p."], "caution": "The crystal's structure or ground state is in some doubt; see the notes after the results.", "structure": {"cell": {"a": 5.631, "b": 7.352, "c": 9.025, "beta": 99.44}, "sites": [["La", "2e", 0.159, 0.25, 0.042], ["La", "2e", 0.7841, 0.25, 0.631], ["La", "4f", 0.3236, 0.5261, 0.7314], ["Pd", "2e", 0.6544, 0.25, 0.9444], ["Sn", "2e", 0.2225, 0.25, 0.4134]], "relaxed_in": "r²SCAN", "starting_structure": "a calculated one from the Alexandria database"}, "values": {"filled_shells": {"La 5d": {"electrons_per_atom": 2.2, "centre_eV": -1.45, "lower_mark_eV": -4.0, "upper_mark_eV": -0.2}, "La 4f": {"electrons_per_atom": 0.1, "centre_eV": -1.28, "lower_mark_eV": -3.4, "upper_mark_eV": -0.1}, "Pd 4d": {"electrons_per_atom": 9.2, "centre_eV": -3.32, "lower_mark_eV": -3.6, "upper_mark_eV": -2.7}, "Sn 5s": {"electrons_per_atom": 1.3, "centre_eV": -7.18, "lower_mark_eV": -7.4, "upper_mark_eV": -6.5}, "Sn 5p": {"electrons_per_atom": 2.8, "centre_eV": -1.93, "lower_mark_eV": -2.7, "upper_mark_eV": -0.9}}, "states_at_the_fermi_level_per_eV_per_atom": 1.04, "mean_states_per_eV_per_atom_in_ranges_from_the_fermi_level": {"−1.5 to 0 eV": 0.72, "−0.3 to 0 eV": 1.08, "0 to 0.3 eV": 1.04, "0 to 1.5 eV": 1.39}, "shares_at_the_fermi_level_percent": {"La 5d": 73, "La 4f": 7, "Sn 5p": 4, "Pd 4d": 3, "the rest": 12}, "states_at_the_fermi_level_per_eV_per_atom_of_its_element": {"La 5d": 1.13, "La 4f": 0.11, "Pd 4d": 0.19, "Sn 5s": 0.03, "Sn 5p": 0.28}}, "ground_state": {"method": "r²SCAN", "program": "our DFT code", "energy_above_hull_meV_per_atom": 72, "magnetic_order": "antiferromagnetic", "kind_of_order_is_decided_in_this_method": false}, "notes_on_the_results": {"notes": ["Within 1.5 eV of the Fermi level the density of states, per eV and atom and averaged over about 0.1 eV, is highest (2.02) at the upper end of that range. Within 1.5 eV of the Fermi level it is lowest (0.21) at −1.20 eV.", "The remaining notes are on the crystal's structure and ground state.", "The magnetic order is undecided, since the lowest states are too close to rank with confidence. Only some starts reach its moments, and DFT often gives such a metal moments that the real one lacks, so this one's may not be real."]}, "run_times": {"this_property": ["Our DFT code, r²SCAN single point with density of states, 2 runs (12 atoms, 140 k-points, 864-point k-mesh for the density of states, spin-polarised): 6.0 to 9.7 min each on 16 vCPUs."]}}